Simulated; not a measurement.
{"fragment": "H", "formula": "H", "covered_by": "N*, 12 in the cell, or 6.8 a nm²", "face": "Mo(110)", "about": "Part of a network of reactions for the thermal atomic layer deposition of Mo on itself. The slab was cut from the crystal at rev-vdW-DF2's lattice (a = 3.149 Å), and is 6.7 Å thick, with its lowest 50% of atoms held. In rev-vdW-DF2's tests of this slab with Cl, CO and an adatom, a finer k-mesh than the energies' moved an energy of adsorption by up to 0.03 eV (1.5%), a wider cell (where the site was the same) by 0.02 eV (0.8%), and more held layers by 0.02 eV (0.9%), where the percentages are of those energies' mean size. ", "method": "Plane-wave PAW DFT in our DFT code. rev-vdW-DF2 made the structures and vibrations, from starts that learned potentials proposed, and r²SCAN+rVV10, optB88-vdW and RPBE are single points on those structures. optB88-vdW is close kin to rev-vdW-DF2, so their agreement shows little. RPBE has no dispersion, so it binds large fragments too weakly, to the slab and to each other. A star marks what is adsorbed. Energies are electronic, with no zero-point energy unless they say so. PET-MAD ran with D3 dispersion. The slab is Mo100, with its lowest 50 atoms held, in a cell of 1.75 nm² by 20 Å, with a dipole correction. Its k-mesh is 2×2 shifted for structures and 3×3 for energies, which are extrapolated from a Gaussian smearing of 0.2 eV. Each energy had a search for lower electronic states. rev-vdW-DF2's also tested for a magnet, and the other methods have spin only where it found one. In a bond or a structure the slab's atoms are marked (s) and the layer's (l), and z is from the slab's highest atom under the layer alone. Atoms count as bonded within 1.22 times the sum of their covalent radii plus 0.1 Å, and hollows of different stacking aren't told apart. Wavenumbers are with the slab held still, so by the reduced mass the stretch of a bond to one of its atoms is too low, by up to about half where that atom is much the lighter. The layer is held still too, so the stretch of a heavy atom's bond to one of its light atoms can be several times too low. The layer's copies are spectators, and whatever the equation names is added to them. Every structure has that same count, which stay whole on the slab but are arranged anew, and its energy is taken against the layer alone, as its own search arranged it, which needn't be the lowest way. What is added can squeeze the spectators into the rest of a small cell, which can cost more than on a wide face at this coverage. Only a metal atom that is added, bare or in a complex, may bond to spectators, and not if one of its ligands is their like. Any other bond to one counts as another species, and so as another step. Whether such a layer would form, or last at a process's temperature, isn't tested here.", "the_layer_alone_in_rev-vdW-DF2": {"copies_by_their_bonds": {"N to 3 Mo": 8, "N to 4 Mo": 4}}, "known_errors": ["Against 9 binding energies of H, O and small molecules on Ru, Rh and Ir, derived from measurements, the mean absolute error was 0.33 eV (29% of the mean size) in rev-vdW-DF2, 0.49 (43%) in r²SCAN+rVV10, 0.33 (29%) in optB88-vdW and 0.29 (25%) in RPBE. In rev-vdW-DF2, all of them were too strong. RPBE's error is mostly that of NH₃ and two alkanes, which it binds too weakly or not at all. In rev-vdW-DF2, 7 differences between them of over 0.2 eV (0.61 on average) were 25% off, and 100% had the right sign. So rev-vdW-DF2 missed our pass mark (0.2 eV and 25%, with differences under 50% off and 85% right in sign). Trends between faces are barely tested. No measured case had a halogen, a precursor or a large ligand, or was on Mo or a compound.", "That check is of clean faces. Among spectators only two values were checked, water's binding among O on Ru and CO's barrier to burning among O on Rh (with 0.44 of a layer, against the measured 0.5), and the mean absolute error was 0.18 eV (20% of the mean size) in rev-vdW-DF2, 0.33 (37%) in r²SCAN+rVV10, 0.18 (21%) in optB88-vdW and 0.27 (30%) in RPBE. These are too few for a pass.", "A lower arrangement may exist. A fragment that is no step's reactant has seldom had such a start.", "Of 161 random states and tops on covered faces, a search twice as long from another seed found one lower by over 0.1 eV for 29 (18%), by 1.12 eV at most, and only a higher one for 25. It found one for 1 of the 2 that had none.", "In 14 random cases with no spin in the narrower cells, VASP's r²SCAN+rVV10 gave the saddles' heights over their two ends within 0.008 eV of this program's on average (1.0% of their mean size), and 0.04 eV at worst."], "search": "The learned potential PET-MAD relaxed 69 starts, and then 32 changes to the lowest. Some were set aside, as it bonded to a spectator (5 starts). Another learned potential relaxed the lowest again. DFT relaxed 4 of the proposed structures.", "reaction": "0.5 H2(g) → H*", "its_energy_eV": {"covered": {"rev-vdW-DF2": -0.58, "r²SCAN+rVV10": -0.66, "optB88-vdW": -0.53, "RPBE": -0.42, "range": "0.24 eV, 44% of their mean size (0.13 eV without RPBE)", "signs": "agree"}, "clean": {"rev-vdW-DF2": -0.7, "r²SCAN+rVV10": -0.81, "optB88-vdW": -0.67, "RPBE": -0.58}}, "rise_from_the_clean_face_eV": {"rev-vdW-DF2": 0.13, "r²SCAN+rVV10": 0.15, "optB88-vdW": 0.14, "RPBE": 0.16, "range": "0.03 eV, 21% of their mean size (0.02 eV without RPBE)", "signs": "agree"}, "in_rev-vdW-DF2": {"bonded": "H to 3 Mo", "bonded_on_the_clean_face": "H to 3 Mo", "bonds_to_the_slab_Å": {"H1–Mo(s)": [1.91, 1.98, 2.06]}, "bader_charge_e": -0.41, "work_function_eV": {"the_layer_alone": 5.23, "with_it": 5.23}, "wavenumbers_cm-1": "711 942 1234", "to_the_nearest_spectators_Å": ["H1–N(l) 2.74", "H1–N(l) 2.82", "H1–N(l) 3.25"], "structure_Å": "H1 0.00 0.00 1.03; Mo(s) -1.37 -0.63 -0.14; Mo(s) 1.29 -0.95 -0.14; Mo(s) 0.19 1.67 -0.16; N(l) 2.73 -0.19 0.94; N(l) 1.56 2.35 1.01; N(l) -2.41 -2.16 0.69"}, "notes": ["Some of the clean face's values are from a cell of another width."], "run_times": ["a search for a fragment's layers with the learned potential PET-MAD (137 atoms): 4,764 s on 16 vCPUs (AMD EPYC).", "anneals by molecular dynamics, and relaxations with a learned potential, and not DFT (112 atoms): 35 s on one shared H100.", "relaxations with a learned potential, and not DFT, 2 runs (112 to 113 atoms): 1 to 2 s each on one shared H100.", "rev-vdW-DF2 relaxation of a slab in our DFT code, 9 runs (112 to 113 atoms): 151 to 804 s each on 16 vCPUs (AMD EPYC, Intel Xeon).", "rev-vdW-DF2 single point on a slab in our DFT code, with a search for lower electronic states, 4 runs (112 to 113 atoms): 50 to 623 s each on 16 vCPUs (AMD EPYC, Intel Xeon).", "a search for a fragment's poses with the learned potential PET-MAD (101 atoms): 42 s on 16 vCPUs (AMD EPYC).", "a search for a fragment's poses among spectators with the learned potential PET-MAD (113 atoms): 193 s on 16 vCPUs (AMD EPYC).", "r²SCAN+rVV10 single point on a slab in our DFT code, with a search for lower electronic states, 2 runs (112 to 113 atoms): 259 to 317 s each on 16 vCPUs (AMD EPYC).", "optB88-vdW single point on a slab in our DFT code, with a search for lower electronic states, 2 runs (112 to 113 atoms): 119 to 274 s each on 16 vCPUs (Intel Xeon).", "RPBE single point on a slab in our DFT code, with a search for lower electronic states, 2 runs (112 to 113 atoms): 98 to 153 s each on 16 vCPUs (Intel Xeon).", "rev-vdW-DF2 force constants of an adsorbate by finite differences in our DFT code (113 atoms): 163 s on 16 vCPUs (AMD EPYC)."]}